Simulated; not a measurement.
{"formula": "KBaB5O9", "space_group": "P2_1/c", "property": "formation and cohesive energy", "units": {"formation energy": "eV per atom", "cohesive energy": "eV per atom"}, "notes": ["The measured volume is a single paper's, mostly at room temperature, and other papers' can differ from it by 1 or 2%.", "These energies are for 0 K, without zero-point motion, and without spin–orbit coupling unless their method names it.", "The starting structure is a measured one from the Crystallography Open Database, with 64 atoms in the primitive cell.", "A method without structure_from relaxed the crystal itself. Its time sums all of its runs on this crystal, with any search of magnetic orders. A method with structure_from starts from that ground state, whose runs its time leaves out, and so does one with relaxed_again_from, which then relaxes the crystal by its own method. Runs on elements and free atoms, which many crystals share, are mostly left out too. Machines differ, so like runs' times can differ severalfold. K-points are counted before symmetry."], "calculated": {"the local density approximation": [{"method": "LDA", "program": "our DFT code", "notes": ["Its PAW files were made for PBE, and in tests two programs' LDA formation energies typically differed by 0.01 eV per atom, and by 0.02 in oxides."], "values": {"formation energy": -2.856}, "volume_above_measured_percent": -4.3, "vCPU_hours": 0.63, "longest_run": "Our DFT code, LDA single point (64 atoms, 12 k-points, spin-polarised): 39 s on 16 vCPUs (Intel Xeon)"}], "GGAs": [{"method": "BLYP", "program": "our DFT code", "values": {"formation energy": -2.671}, "volume_above_measured_percent": 9.3, "vCPU_hours": 0.94, "longest_run": "Our DFT code, BLYP single point (64 atoms, 48 k-points): 78 s on 16 vCPUs (Intel Xeon)"}, {"method": "PBE", "program": "VASP 6.6.1", "values": {"formation energy": -2.554}, "volume_above_measured_percent": 5.6}, {"method": "PBE", "program": "our DFT code", "values": {"formation energy": -2.554}, "volume_above_measured_percent": 5.8, "vCPU_hours": 1.2, "longest_run": "Our DFT code, PBE single point (64 atoms, 48 k-points): 1.7 min on 16 vCPUs (Intel Xeon)"}, {"method": "PBEsol", "program": "our DFT code", "values": {"formation energy": -2.619}, "volume_above_measured_percent": 1.1, "vCPU_hours": 0.72, "longest_run": "Our DFT code, PBEsol single point with band energies (64 atoms, 12 k-points, bands at 47 k-points): 70 s on 16 vCPUs (Intel Xeon)"}, {"method": "PBEsol", "program": "VASP 6.6.1", "values": {"formation energy": -2.62}, "volume_above_measured_percent": 1.1}, {"method": "revPBE", "program": "our DFT code", "values": {"formation energy": -2.434}, "volume_above_measured_percent": 10.4, "vCPU_hours": 0.63, "longest_run": "Our DFT code, revPBE single point (64 atoms, 48 k-points): 57 s on 16 vCPUs (Intel Xeon)"}, {"method": "RPBE", "program": "our DFT code", "values": {"formation energy": -2.427}, "volume_above_measured_percent": 11.3, "vCPU_hours": 0.59, "longest_run": "Our DFT code, RPBE single point with band energies (64 atoms, 12 k-points, bands at 20 k-points): 41 s on 16 vCPUs (AMD EPYC)"}], "GGAs with dispersion forces": [{"method": "BEEF-vdW", "program": "VASP 6.6.1", "values": {"formation energy": -2.556}, "volume_above_measured_percent": 5.6}, {"method": "optB86b-vdW", "program": "VASP 6.6.1", "values": {"formation energy": -2.679}, "volume_above_measured_percent": 0.0}, {"method": "optB88-vdW", "program": "VASP 6.6.1", "values": {"formation energy": -2.755}, "volume_above_measured_percent": 0.3}, {"method": "PBE+D3", "program": "our DFT code", "values": {"formation energy": -2.588}, "volume_above_measured_percent": 1.6, "vCPU_hours": 0.92, "longest_run": "Our DFT code, PBE+D3 single point with band energies (64 atoms, 12 k-points, bands at 47 k-points): 89 s on 16 vCPUs (Intel Xeon)"}, {"method": "rev-vdW-DF2", "program": "VASP 6.6.1", "values": {"formation energy": -2.672}, "volume_above_measured_percent": 0.5}, {"method": "revPBE+D3", "program": "our DFT code", "values": {"formation energy": -2.497}, "volume_above_measured_percent": 2.2, "vCPU_hours": 0.75, "longest_run": "Our DFT code, revPBE+D3 single point (64 atoms, 12 k-points, spin-polarised): 48 s on 16 vCPUs (Intel Xeon)"}, {"method": "rVV10", "program": "VASP 6.6.1", "values": {"formation energy": -2.672}, "volume_above_measured_percent": 1.3}, {"method": "vdW-DF-cx", "program": "VASP 6.6.1", "values": {"formation energy": -2.629}, "volume_above_measured_percent": 0.3}, {"method": "vdW-DF2", "program": "VASP 6.6.1", "values": {"formation energy": -2.77}, "volume_above_measured_percent": 5.4}, {"method": "vdW-DF3-opt2", "program": "VASP 6.6.1", "values": {"formation energy": -2.7}, "volume_above_measured_percent": -0.4}], "meta-GGAs": [{"method": "LAK", "program": "VASP 6.6.1", "values": {"formation energy": -2.714}, "volume_above_measured_percent": 1.2}, {"method": "MS2", "program": "VASP 6.6.1", "values": {"formation energy": -2.608}, "volume_above_measured_percent": 1.7}, {"method": "revTPSS", "program": "VASP 6.6.1", "notes": ["In our tests this functional took one or more elements, which it isn't run on, to energies that seem too low by over 0.1 eV per atom. A compound could do the same."], "values": {"formation energy": -2.551}, "volume_above_measured_percent": 4.2}, {"method": "r²SCAN", "program": "our DFT code", "values": {"formation energy": -2.738, "cohesive energy": 6.45}, "volume_above_measured_percent": 1.4, "vCPU_hours": 1.3, "longest_run": "Our DFT code, r²SCAN single point with band energies (64 atoms, 12 k-points, bands at 47 k-points): 2.4 min on 16 vCPUs (Intel Xeon)"}, {"method": "r²SCAN", "program": "VASP 6.6.1", "values": {"formation energy": -2.731, "cohesive energy": 6.42}, "volume_above_measured_percent": 1.3}, {"method": "r²SCAN", "program": "ABINIT 10.8.3", "notes": ["With this program's PAW files, the formation energies of some oxides, nitrides and fluorides lay 0.04 to 0.07 eV per atom from another program's in tests."], "values": {"formation energy": -2.722}, "volume_above_measured_percent": 2.1}, {"method": "r²SCAN+D3", "program": "our DFT code", "values": {"formation energy": -2.756}, "volume_above_measured_percent": -0.6, "vCPU_hours": 0.89, "longest_run": "Our DFT code, r²SCAN+D3 single point with band energies (64 atoms, 12 k-points, bands at 47 k-points): 74 s on 16 vCPUs (Intel Xeon)"}, {"method": "r²SCAN+D4", "program": "our DFT code", "values": {"formation energy": -2.755}, "volume_above_measured_percent": -0.2, "vCPU_hours": 1.0, "longest_run": "Our DFT code, r²SCAN+D4 relaxation (64 atoms, 12 k-points, 7 steps): 71 s on 16 vCPUs (Intel Xeon)"}, {"method": "r²SCAN+rVV10", "program": "our DFT code", "values": {"formation energy": -2.77, "cohesive energy": 6.54}, "volume_above_measured_percent": -1.3, "vCPU_hours": 1.1, "longest_run": "Our DFT code, r²SCAN+rVV10 single point (64 atoms, 60 k-points): 66 s on 16 vCPUs (Intel Xeon)"}, {"method": "SCAN", "program": "VASP 6.6.1", "values": {"formation energy": -2.766}, "volume_above_measured_percent": 0.6}], "hybrid functionals": [{"method": "B3LYP", "program": "our DFT code", "values": {"formation energy": -2.79}, "volume_above_measured_percent": 5.9, "vCPU_hours": 2.1, "longest_run": "Our DFT code, r²SCAN single point (64 atoms, 12 k-points, spin-polarised): 68 s on 16 vCPUs (Intel Xeon)"}, {"method": "HSE06", "program": "our DFT code", "values": {"formation energy": -2.658}, "volume_above_measured_percent": 3.2, "vCPU_hours": 2.4, "longest_run": "Our DFT code, r²SCAN single point with band energies (64 atoms, 12 k-points, bands at 47 k-points): 1.8 min on 16 vCPUs (Intel Xeon)"}, {"method": "HSE06", "program": "VASP 6.6.1", "values": {"formation energy": -2.661}, "volume_above_measured_percent": 3.0}, {"method": "HSE06+D3", "program": "our DFT code", "values": {"formation energy": -2.7}, "volume_above_measured_percent": -1.5, "vCPU_hours": 3.1, "longest_run": "Our DFT code, HSE06+D3 relaxation (64 atoms, 6 k-points, 7 steps): 5.2 min on 16 vCPUs (Intel Xeon)"}, {"method": "HSEsol", "program": "our DFT code", "values": {"formation energy": -2.723}, "volume_above_measured_percent": -0.2, "vCPU_hours": 7.8, "longest_run": "Our DFT code, HSEsol relaxation (64 atoms, 6 k-points, 8 steps): 10 min on 32 vCPUs (AMD EPYC)"}, {"method": "PBE0", "program": "our DFT code", "values": {"formation energy": -2.663}, "volume_above_measured_percent": 3.1, "vCPU_hours": 2.6, "longest_run": "Our DFT code, PBE0 relaxation (64 atoms, 6 k-points, 8 steps): 2.0 min on 32 vCPUs (AMD EPYC)"}, {"method": "r²SCAN0", "program": "our DFT code", "values": {"formation energy": -2.789}, "volume_above_measured_percent": 0.3, "vCPU_hours": 2.6, "longest_run": "Our DFT code, r²SCAN single point (64 atoms, 48 k-points): 81 s on 16 vCPUs (Intel Xeon)"}, {"method": "r²SCANh", "program": "our DFT code", "values": {"formation energy": -2.759}, "volume_above_measured_percent": 1.0, "vCPU_hours": 2.0, "longest_run": "Our DFT code, r²SCAN single point (64 atoms, 12 k-points, spin-polarised): 68 s on 16 vCPUs (Intel Xeon)"}]}, "without_a_value": [{"methods": ["AM05 in VASP"], "why": "It ran, and gave no value of this that we count. Its report says: Elemental O couldn't be calculated in AM05, so there is no formation energy."}, {"methods": ["r²SCAN-L in VASP"], "why": "Our set-up doesn't run it."}, {"methods": ["OFR2 in VASP"], "why": "Our set-up doesn't run it."}]}